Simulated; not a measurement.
{"material": "amorphous W₅₈Al₂₁Zr₂₁", "family": "amorphous metals", "design": {"base": "W", "second": "Zr", "second_percent": 21, "third": "Al", "third_percent": 21, "fourth": null, "fourth_percent": 0}, "nominal_atomic_percent": {"Al": 21.0, "W": 58.0, "Zr": 21.0}, "method": "One cell of this glass, which learned potentials quenched from the melt and DFT then relaxed. One cell's values scatter about the glass's. So fast a quench leaves more disorder than a real glass has, and the composition may really crystallise or unmix. VASP then calculated the cells in r²SCAN at one k-point, without spin. A cell counts as relaxed if no force is over 0.15 eV/Å. For the moduli, our DFT code relaxed the atoms of this cell further, to a tolerance of 0.01 eV/Å, in r²SCAN at one k-point, at VASP's volume and with spin treated as in VASP. No atom moved by more than 0.03 Å. Our DFT code then relaxed the atoms again under each of six strains, at ±1%. A cell gives no moduli if an atom then moves by over 0.15 Å. One k-point is coarse for a metal, so a finer mesh could move the moduli either way. The moduli are Voigt's averages, an upper bound. Neighbours are counted within the mean of their solid-angle shells, and their means are over the atoms. The mean bond length averages each kind of bond's median. The formation energy is from the elements' crystals and molecules, whose runs had their own cutoff and k-meshes, with no correction.", "check_against_measurements": {"summary": "Against measurements on amorphous metals, this method's mean error, and its root-mean-square error in a change, were: density 3% high and 9% (31 cases); Young's modulus 9% low and 17% (58 cases, and 2 with no value). Over amorphous materials of all sorts, they were 1% high and 2% for 50 bond lengths, and 1% high and 13% for 53 coordination numbers. No formation energy or thermal conductivity was compared. Magnetisations were compared almost only for alloys rich in Fe, Co and Ni. The spins start parallel, so a dilute alloy can keep a moment here and really be no ferromagnet, as Co₄₅Y₅₅ did, with 0.12 T. Moduli for which DFT relaxed the atoms under strain, as here, weren't compared with measurements. In those that were, a learned potential proposed how the atoms shift, which relaxes them less fully, and so gives stiffer values. So this record's method is probably further below measured moduli, on average, than that comparison shows.", "properties": {"density": {"bar": "missed, with an error in a change of 9%, against a bar of 5.5% and 80% for predicting no change", "least_change_taken_as_resolved": "10%"}, "Young's modulus": {"bar": "unchecked", "least_change_taken_as_resolved": "22%"}}}, "atoms_in_the_cell": {"Al": 22, "W": 60, "Zr": 22}, "density_g_per_cm3": 12.323, "youngs_modulus_gpa": 134.995, "mean_coordination": 12.5, "mean_bond_length_angstrom": 2.935, "formation_energy_ev_per_atom": 0.148, "bulk_modulus_gpa": 172.239, "shear_modulus_gpa": 49.291, "failures": [], "structure_from_the_learned_potential": {"cubic_cell_side_angstrom": 12.256, "positions_angstrom": {"Al": [[4.22, 12.037, 4.189], [5.052, 2.052, 9.99], [6.025, 8.302, 7.132], [3.261, 7.771, 8.034], [10.982, 6.376, 7.249], [9.64, 10.535, 3.921], [4.446, 0.686, 11.971], [3.778, 10.619, 11.579], [6.876, 1.451, 3.771], [8.61, 5.449, 5.814], [1.683, 8.715, 4.88], [4.011, 4.18, 2.458], [7.674, 6.396, 1.752], [12.234, 1.437, 7.582], [8.832, 11.619, 8.764], [11.22, 11.867, 9.738], [2.683, 12.0, 1.494], [6.564, 10.9, 7.588], [2.063, 1.161, 3.776], [11.155, 10.737, 6.05], [8.504, 8.348, 3.291], [8.447, 3.886, 8.316]], "W": [[9.034, 3.143, 4.442], [9.965, 2.877, 12.167], [2.327, 9.505, 9.714], [7.013, 1.43, 8.318], [0.28, 4.152, 8.011], [1.406, 4.706, 10.443], [11.56, 4.776, 4.898], [0.747, 6.947, 9.084], [3.922, 4.41, 10.439], [6.878, 3.193, 6.13], [10.24, 7.404, 10.593], [2.887, 0.908, 6.487], [7.911, 7.773, 11.674], [12.162, 9.48, 10.492], [5.638, 3.094, 0.05], [2.215, 2.39, 8.949], [1.247, 3.539, 2.859], [3.35, 8.28, 0.635], [6.087, 8.476, 1.994], [10.769, 3.481, 2.469], [9.323, 0.424, 11.553], [6.151, 4.287, 9.211], [1.872, 5.874, 3.881], [3.911, 7.404, 5.579], [7.764, 2.506, 10.695], [4.177, 4.943, 5.283], [11.187, 11.212, 0.278], [10.01, 5.631, 0.497], [1.389, 11.394, 5.578], [0.388, 6.94, 11.834], [9.5, 10.045, 10.944], [5.298, 11.113, 1.562], [3.178, 5.192, 8.086], [1.179, 11.412, 8.254], [1.288, 7.988, 2.285], [4.619, 1.591, 2.159], [4.921, 9.411, 9.312], [9.551, 5.803, 3.396], [6.489, 4.652, 3.908], [7.949, 5.137, 11.158], [10.378, 3.239, 6.73], [5.624, 8.854, 11.739], [3.201, 7.007, 10.583], [0.048, 4.094, 0.334], [5.633, 6.85, 9.568], [1.381, 6.388, 6.453], [6.405, 7.226, 4.532], [5.664, 0.634, 6.206], [4.451, 2.898, 7.544], [4.443, 2.443, 4.65], [4.233, 6.806, 2.912], [11.991, 5.935, 2.261], [9.858, 1.84, 9.115], [2.336, 5.626, 0.893], [1.229, 9.923, 0.491], [7.635, 9.136, 9.396], [6.112, 5.658, 6.874], [6.982, 0.942, 0.898], [12.129, 2.195, 10.49], [0.865, 8.951, 7.345]], "Zr": [[8.265, 6.648, 8.588], [7.919, 3.601, 1.679], [5.357, 5.974, 0.237], [1.526, 12.199, 10.984], [3.784, 10.213, 6.501], [4.028, 12.104, 8.916], [8.109, 10.46, 1.183], [8.633, 8.584, 6.107], [10.66, 8.475, 1.27], [10.737, 4.738, 9.972], [6.657, 10.481, 4.282], [10.487, 9.177, 8.302], [9.495, 0.806, 2.446], [11.364, 7.851, 4.578], [0.244, 10.777, 3.128], [11.623, 1.443, 4.632], [3.554, 9.556, 3.17], [6.61, 11.583, 10.662], [2.544, 2.699, 0.082], [0.132, 1.255, 1.342], [8.676, 0.486, 5.948], [1.715, 3.395, 5.865]]}}, "structure_relaxed_by_dft": {"cubic_cell_side_angstrom": 12.247, "positions_angstrom": {"Al": [[4.268, 12.042, 4.22], [4.879, 2.125, 10.02], [6.004, 8.293, 7.112], [3.299, 7.746, 7.98], [10.952, 6.339, 7.19], [9.6, 10.586, 3.995], [4.491, 0.655, 11.995], [3.741, 10.583, 11.561], [6.898, 1.397, 3.791], [8.607, 5.429, 5.835], [1.709, 8.694, 4.84], [4.044, 4.144, 2.425], [7.652, 6.381, 1.78], [12.18, 1.466, 7.529], [8.802, 11.572, 8.782], [11.219, 11.882, 9.747], [2.69, 12.01, 1.434], [6.543, 10.887, 7.595], [2.09, 1.118, 3.761], [11.112, 10.704, 6.114], [8.554, 8.355, 3.288], [8.392, 3.82, 8.314]], "W": [[9.053, 3.124, 4.456], [9.956, 2.852, 12.158], [2.31, 9.581, 9.554], [6.896, 1.417, 8.395], [0.329, 4.215, 7.972], [1.378, 4.735, 10.406], [11.558, 4.774, 4.819], [0.778, 6.949, 9.042], [3.894, 4.528, 10.458], [6.864, 3.18, 6.134], [10.242, 7.375, 10.635], [2.826, 0.903, 6.479], [7.91, 7.758, 11.664], [12.139, 9.466, 10.51], [5.647, 3.092, 0.055], [2.181, 2.413, 8.874], [1.294, 3.477, 2.805], [3.377, 8.291, 0.692], [6.088, 8.463, 2.03], [10.774, 3.471, 2.456], [9.305, 0.393, 11.546], [6.113, 4.294, 9.239], [1.868, 5.861, 3.862], [3.978, 7.447, 5.469], [7.684, 2.5, 10.697], [4.164, 4.926, 5.285], [11.211, 11.226, 0.272], [9.967, 5.599, 0.503], [1.327, 11.365, 5.535], [0.274, 6.8, 11.823], [9.478, 10.022, 10.967], [5.325, 11.128, 1.646], [3.199, 5.161, 8.047], [1.191, 11.485, 8.285], [1.306, 7.981, 2.264], [4.713, 1.538, 2.181], [4.923, 9.398, 9.337], [9.534, 5.811, 3.409], [6.522, 4.588, 3.934], [7.92, 5.125, 11.169], [10.389, 3.279, 6.718], [5.662, 8.89, 11.764], [3.146, 7.068, 10.603], [0.039, 4.008, 0.296], [5.593, 6.867, 9.59], [1.386, 6.414, 6.421], [6.488, 7.179, 4.504], [5.645, 0.638, 6.251], [4.452, 2.875, 7.497], [4.448, 2.438, 4.674], [4.239, 6.816, 2.934], [11.993, 5.879, 2.243], [9.797, 1.794, 9.103], [2.351, 5.615, 0.873], [1.241, 9.913, 0.446], [7.612, 9.11, 9.349], [6.094, 5.641, 6.857], [7.001, 0.968, 0.864], [12.103, 2.232, 10.412], [0.875, 9.002, 7.288]], "Zr": [[8.258, 6.59, 8.579], [7.91, 3.587, 1.689], [5.353, 6.017, 0.273], [1.549, 0.028, 10.962], [3.707, 10.224, 6.494], [4.061, 12.113, 8.91], [8.167, 10.526, 1.265], [8.645, 8.499, 6.115], [10.705, 8.483, 1.247], [10.681, 4.706, 9.918], [6.573, 10.35, 4.425], [10.499, 9.089, 8.324], [9.527, 0.855, 2.427], [11.366, 7.864, 4.602], [0.19, 10.752, 3.093], [11.651, 1.416, 4.594], [3.475, 9.662, 3.103], [6.607, 11.549, 10.673], [2.599, 2.688, 0.05], [0.174, 1.23, 1.343], [8.725, 0.568, 6.023], [1.708, 3.397, 5.804]]}}, "run_times": ["tight r²SCAN relaxation in our DFT code, 6 runs (96 to 104 atoms): 22 to 65 s each on 16 vCPUs (AMD EPYC, Intel Xeon).", "r²SCAN relaxations in our DFT code at a strain of each sign, 23 runs (96 to 104 atoms): 40 to 197 s each on 16 vCPUs (AMD EPYC, Intel Xeon)."]}